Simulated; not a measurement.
{"formula": "C14H10Br2Cu2N4", "space_group": "C2/c", "property": "electric field gradients and quadrupole couplings", "method": {"name": "r²SCAN+rVV10", "program": "dft", "known_error": "In our tests on 74 crystals, 83 quadrupole couplings of various elements lay typically 10% from the measured ones, and within 25% four times in five, though small ones can be far off."}, "notes": ["The gradients are for atoms at rest. Vzz is the tensor's principal value of largest size. A coupling is the size of eQVzz/h, for the isotope's tabulated quadrupole moment Q (Stone, IAEA, INDC(NDS)-0833, 2021). A site's number counts its element's sites in the structure's order.", "Our tests had no ²H, and no ¹⁴N in a molecule. Where water or a CH₃, NH₃ or NH₄ group turns, a measured coupling is an average, and can be far smaller.", "The remaining notes are on the crystal's structure and ground state.", "r²SCAN binds monovalent Cu in halides too weakly against divalent Cu and the metal, by 0.3 to 0.5 eV for each Cu atom in our tests against measurement. So it makes the real CuCl, CuBr and CuI unstable, and halides with less Cu too stable.", "r²SCAN+rVV10 puts Cu's and Ag's filled d levels too high, so such a compound's gap is typically 0.6 to 1.1 eV too narrow, and can close."], "caution": "Some of these results are doubtful; see the notes after them.", "structure": {"cell": {"a": 10.616, "b": 16.894, "c": 9.164, "beta": 112.8}, "sites": [["Cu", "8f", 0.02, 0.1578, 0.1233], ["C", "8f", 0.0017, 0.0735, 0.8263], ["C", "8f", 0.0206, 0.2098, 0.8331], ["C", "8f", 0.0727, 0.2777, 0.9394], ["C", "8f", 0.1266, 0.3252, 0.1937], ["C", "8f", 0.1272, 0.3452, 0.8986], ["C", "8f", 0.1727, 0.3963, 0.1576], ["C", "8f", 0.1733, 0.4062, 0.0072], ["N", "8f", 0.0194, 0.1408, 0.9076], ["N", "8f", 0.0735, 0.268, 0.0862], ["H", "8f", -0.0045, 0.0185, 0.884], ["H", "8f", 0.1308, 0.3131, 0.3117], ["H", "8f", 0.1349, 0.3496, 0.7846], ["H", "8f", 0.2095, 0.4423, 0.2465], ["H", "8f", 0.2132, 0.4601, 0.9774], ["Br", "8f", 0.1952, 0.1108, 0.3757]], "relaxed_in": "r²SCAN+rVV10", "starting_structure": "a measured one from the Crystallography Open Database"}, "values": {"sites": {"Cu": {"Vzz_1e21_V_per_m2": 5.37, "asymmetry": 0.71, "Vzz_axis": "at 90° to its shortest bond (to N)", "isotope": "63Cu", "quadrupole_coupling_size_MHz": 28.6, "highest_NQR_line_MHz": 15.4}, "C1": {"Vzz_1e21_V_per_m2": 2.58, "asymmetry": 0.92}, "C2": {"Vzz_1e21_V_per_m2": 1.88, "asymmetry": 0.9}, "C3": {"Vzz_1e21_V_per_m2": -1.97, "asymmetry": 1.0}, "C4": {"Vzz_1e21_V_per_m2": 3.07, "asymmetry": 0.86}, "C5": {"Vzz_1e21_V_per_m2": 3.04, "asymmetry": 0.23}, "C6": {"Vzz_1e21_V_per_m2": 3.08, "asymmetry": 0.07}, "C7": {"Vzz_1e21_V_per_m2": 3.75, "asymmetry": 0.02}, "N1": {"Vzz_1e21_V_per_m2": -6.94, "asymmetry": 0.23, "isotope": "14N", "quadrupole_coupling_size_MHz": 3.43, "highest_NQR_line_MHz": 2.77}, "N2": {"Vzz_1e21_V_per_m2": -7.03, "asymmetry": 0.12, "isotope": "14N", "quadrupole_coupling_size_MHz": 3.48, "highest_NQR_line_MHz": 2.71}, "H1": {"Vzz_1e21_V_per_m2": 2.84, "asymmetry": 0.08, "isotope": "2H", "quadrupole_coupling_size_MHz": 0.196, "highest_NQR_line_MHz": 0.151}, "H2": {"Vzz_1e21_V_per_m2": 2.75, "asymmetry": 0.07, "isotope": "2H", "quadrupole_coupling_size_MHz": 0.19, "highest_NQR_line_MHz": 0.146}, "H3": {"Vzz_1e21_V_per_m2": 2.81, "asymmetry": 0.07, "isotope": "2H", "quadrupole_coupling_size_MHz": 0.194, "highest_NQR_line_MHz": 0.149}, "H4": {"Vzz_1e21_V_per_m2": 2.89, "asymmetry": 0.04, "isotope": "2H", "quadrupole_coupling_size_MHz": 0.2, "highest_NQR_line_MHz": 0.152}, "H5": {"Vzz_1e21_V_per_m2": 2.83, "asymmetry": 0.03, "isotope": "2H", "quadrupole_coupling_size_MHz": 0.196, "highest_NQR_line_MHz": 0.148}, "Br": {"Vzz_1e21_V_per_m2": 20.3, "asymmetry": 0.72, "isotope": "79Br", "quadrupole_coupling_size_MHz": 152, "highest_NQR_line_MHz": 82.1}}}, "ground_state": {"method": "r²SCAN+rVV10", "program": "dft", "energy_above_hull_meV_per_atom": 246, "magnetic_order": "none"}, "notes_on_the_results": {"notes": ["By Löwdin's projections, Cu's d orbitals hold 9.73 electrons, and dxy + dx²−y² − (dxz + dyz)/2 − dz² is 0.00, with z along the axis of Vzz. These counts move charge from anions to cations, so they compare only between sites with like neighbours, and to about 0.03 electron. A positive imbalance makes Vzz more positive, but uneven p orbitals, which aren't counted, often outweigh it.", "Where the asymmetry is near 1, Vzz's sign and axis say little."]}, "run_times": {"this_property": ["r²SCAN+rVV10 single point with electric field gradients (64 atoms, 60 k-points): 50 s on 16 vCPUs (AMD EPYC).", "r²SCAN+rVV10 single point (64 atoms, 60 k-points): 57 s on 16 vCPUs (AMD EPYC).", "Together these used 29 vCPU-minutes."]}}